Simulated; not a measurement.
{"formula": "La5Ru2", "space_group": "C2/c", "property": "relaxed structure and formation energy", "method": {"name": "r²SCAN", "program": "dft", "known_error": "On alloys and other crystals with few anions or none in our tests, it missed measured formation enthalpies by 0.05 eV per atom and volumes by 1.5% on average. Its competing phases and elements may have used one too. Put on one zero, their energies agreed within 0.13 meV per atom in nine of ten, but about one magnetic run in fifty ended in another state."}, "notes": ["The hull is built from a list of measured and predicted phases of these elements, in the same method. Most of those were relaxed by a learned potential and then loosely by DFT, which in a few left the potential's cell as it was.", "In our tests the cohesive energies of 22 transition metals missed by 0.4 eV per atom on average, and a compound carries its elements' errors in proportion.", "The states at the Fermi level are averaged over about 0.1 eV.", "A label such as La1 counts that element's sites, in the structure's order.", "The formation energy is relative to double hcp La and hcp Ru.", "Our list of phases has no other structure of this formula, so none was compared."], "values": {"formation_energy_eV_per_atom": -0.287, "energy_above_hull_meV_per_atom": 6, "cohesive_energy_eV_per_atom": 4.89, "band_gap_eV": 0.0, "states_at_fermi_level_per_eV_per_atom": 0.95, "unenhanced_sommerfeld_coefficient_mJ_per_K2_per_mol_of_atoms": 2.23, "density_g_per_cm3": 7.06, "volume_Å3_per_atom": 30.14, "magnetic_order": "none", "dimensions_of_bonding": 3, "is_polar": false, "nearest_neighbours_Å": {"La–Ru": 2.55}, "neighbours": {"La1": "4 Ru (2 at 3.05 and 2 at 3.16 Å) and 8 La (4 at 3.64, 2 at 3.77 and 2 at 3.79 Å)", "La2": "3 Ru (1 at 2.55, 1 at 3.02 and 1 at 3.62 Å, the nearest two 141° apart) and 9 La at 3.64 to 3.97 Å", "La3": "3 Ru (1 at 2.84, 1 at 3.17 and 1 at 3.30 Å) and 9 La at 3.64 to 3.93 Å", "Ru": "8 La at 2.55 to 3.62 Å"}, "lowest_mixture_of_other_formulas": [{"formula": "La2Ru", "space_group": "Pnma", "share_of_atoms": 0.643, "formation_energy_eV_per_atom": -0.319, "structure_is_from": "OQMD"}, {"formula": "La4Ru", "space_group": "I4_1/amd", "share_of_atoms": 0.357, "formation_energy_eV_per_atom": -0.244, "structure_is_from": "Alexandria"}], "energy_above_that_mixture_meV_per_atom": 6}, "structure": {"cell": {"a": 16.896, "b": 6.849, "c": 7.305, "beta": 93.37}, "sites": [["La", "4e", 0, 0.073, 0.25], ["La", "8f", 0.0929, 0.3856, 0.8955], ["La", "8f", 0.2145, 0.0709, 0.3309], ["Ru", "8f", 0.1103, 0.2241, 0.5855]], "relaxed_in": "r²SCAN", "before_relaxation": {"source": "a calculated one from the Materials Project", "space_group": "C2/c", "cell": {"a": 16.907, "b": 6.838, "c": 7.297, "beta": 93.64}, "sites": [["La", "4e", 0, 0.0744, 0.25], ["La", "8f", 0.0926, 0.3851, 0.8951], ["La", "8f", 0.2144, 0.0724, 0.3265], ["Ru", "8f", 0.1107, 0.2226, 0.5824]]}}, "notes_on_the_results": {"notes": ["DFT reaches this structure both by itself and after a learned potential has taken the relaxation's first steps. No distortion of lower symmetry was looked for, except any that an order of spins or orbitals brings, so the crystal may be unstable against one.", "No lower state came from starting with parallel or opposed spins."]}, "run_times": {"relaxation_and_ground_state": ["r²SCAN single point, 3 runs (14 atoms): from 27 s (90 k-points, light settings) to 59 s (30 k-points, spin-polarised) on 4 vCPUs (AMD EPYC), summing to 2.4 min.", "r²SCAN single point, 19 runs (14 atoms): from 14 s (200 k-points) to 42 s (90 k-points, spin-polarised, light settings) on 16 vCPUs (AMD EPYC), summing to 8.0 min.", "r²SCAN relaxation, 2 runs (14 atoms): 9 s (36 k-points, 3 steps) and 34 s (100 k-points, 9 steps) on 16 vCPUs (AMD EPYC).", "r²SCAN single point with band energies (14 atoms, 120 k-points, bands at 172 k-points): 36 s on 16 vCPUs (AMD EPYC).", "Together these used 2.6 vCPU-hours."]}}